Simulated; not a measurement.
{"formula": "Se", "space_group": "P3_121", "property": "point defect", "of": {"defect": "P on Se's site"}, "method": {"name": "HSE06 supercell at one k-point, with the atoms held where r²SCAN+rVV10 left them after a search in PBEsol, and corrected for its size", "program": "VASP 6.6.1, with our DFT code for the band gap and the permittivities, and pydefect 0.10.1 for the correction", "known_error": "Only two deep acceptors' levels were checked, which were 0.06 and 0.13 eV deeper than measured."}, "notes": ["Charges from +1 to −1 were calculated, in a supercell of 54 atoms whose images lie 12.5 Å apart. There, at one mean-value k-point, away from Γ, VASP relaxed seven defect structures with PBEsol, and then, with r²SCAN+rVV10, the best at each charge that the defect held. A relaxation stops, often at its first step in the second functional, once it is predicted to gain under 4 meV more in the first or 8 meV in the second, and that gain is counted. One that runs out of steps may have up to 50 meV left. The size correction (after Kumagai and Oba) uses a static permittivity of 9.9 to 15.6 by axis.", "Only the nearest neighbours are listed, so longer bonds may be left out."], "caution": "The crystal's structure or ground state is in some doubt; see the notes after the results.", "values": {"host_band_gap_eV": 1.57, "stable_charges": [0, -1], "transition_levels": [{"charges": "0/-1", "above_valence_band_eV": 0.78, "below_conduction_band_eV": 0.79}]}, "structure": {"cell": {"a": 4.299, "c": 5.036}, "sites": [["Se", "3a", 0.2282, 0, "1/3"]], "relaxed_in": "r²SCAN+rVV10", "starting_structure": "a measured one from the Crystallography Open Database"}, "ground_state": {"method": "r²SCAN+rVV10", "program": "our DFT code", "energy_above_hull_meV_per_atom": 0, "magnetic_order": "none"}, "notes_on_the_results": {"notes": ["VASP then ran HSE06 on three of the defect's structures and on the perfect cell, with the atoms held. Those are the states that were stable in r²SCAN or might become so, and the hybrid hasn't tested any other charge. The valence-band top is the perfect cell's highest level, moved by r²SCAN's step from its k-point to the true top, and the gap of 1.6 eV is HSE06's by our DFT code.", "As the Fermi level rises through the gap, the defect's charge goes from 0 to −1. (0/−1) lies 0.78 eV above the valence-band top and 0.79 eV below the conduction-band bottom. No positive state was found to be stable in the gap (though the crossing (+1/0) lies only 0.16 eV inside the valence band).", "Counting from the valence-band top, the study from r²SCAN+rVV10's energies, in the same gap, has (0/−1) at 0.40 eV.", "At a charge of −1, it has 2 Se at 2.29 Å, where Se had 2 Se at 2.39 Å. At a charge of 0, with one unpaired electron and 52% of the atoms' spin on one Se, it has 3 Se at 2.31 to 2.37 Å, where Se had 2 Se at 2.39 Å, and one Se atom has moved 0.9 Å towards the defect's site.", "The remaining notes are on the crystal's structure and ground state.", "At its size, the gap in r²SCAN+rVV10 is typically 20 to 40% too narrow, by our tests, and can be under half the real one."]}, "run_times": {"this_property": ["Our DFT code, r²SCAN single point, 2 runs (3 atoms): 6 s (135 k-points) and 7 s (486 k-points) on 4 vCPUs (AMD EPYC).", "Our DFT code, r²SCAN single point with band energies, 6 runs (3 atoms): from 5 s (135 k-points, bands at 32 k-points) to 8 s (135 k-points, bands at 106 k-points) on 4 vCPUs (AMD EPYC), summing to 39 s.", "Our DFT code, HSE06 single point with band energies (3 atoms, 243 k-points, bands at 5 k-points): 43 s on 16 vCPUs (AMD EPYC).", "Our DFT code, r²SCAN DFPT Γ-point phonons, permittivity and Born charges with their ground state (3 atoms, 288 k-points, 12×12×12 k-mesh for the density and further k-points of its own for the field's response): 79 s on 4 vCPUs (AMD EPYC).", "pydefect, finite-size charge corrections, 8 runs: 2 to 3 s each on 4 vCPUs (AMD EPYC), summing to 22 s.", "Its runs, timed or not, include those on the perfect crystal, and the semilocal search for the defect's structures."]}}